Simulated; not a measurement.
{"material": "amorphous SiO₂/largely crystalline HfO₂ with an oxide layer of Ac, at 10.9×10¹⁴ cations/cm²", "family": "thinner and thicker dipole layers between amorphous silica and largely crystalline hafnia", "design": {"dopant": "Ac", "codopant": null, "share": 50, "cations": 12}, "added_cations_1e14_per_cm2": {"Ac": 10.88}, "method": "Learned potentials made this structure. NEP89 quenched the two films, and PET-MAD relaxed them, and then, with every mass set to 25 u, melted the middle of the stack at 5000 K, held it at 3200 K for 4.5 ps, cooled it to 1400 K in 9 ps and then to 100 K, and relaxed it. r²SCAN at 500 eV (PAW, Γ point, dipole correction) then relaxed it for up to 12 steps, towards 0.12 eV/Å. Atoms tagged 0 stayed where the potentials put them, and those tagged 2 moved as one body. The undoped stacks' and crystalline oxides' values were calculated beforehand in the DFT code, with the same PAW files. A threshold shift is the vacuum step of a blank, which is the same stack with a layer of HfO₂, less this stack's. The blank's layer has as many cations as this one. What HSE06 adds to the blank is taken from a blank with eight. No cell was tested for whether bonds still join the silica to the hafnia.", "check_against_measurements": "At this dose the method failed its check. With La, Al and Y, mean shifts from the blank were 0.37 V off, where predicting no shift gives 0.29, though the three came out in the measured order. From the stack with no layer, which wasn't the check's zero, they were 0.20 V off. The measured values were interpolated or scaled from other doses, and the other elements and quantities are unchecked at this one. No measured shift was compared for Ac.", "limits": "There is no silicon channel, gate metal or fixed charge, and the layer was put at the interface by hand. The potentials have no explicit long-range electrostatics. PET-MAD's energies favour large dipoles more than r²SCAN's do, so it probably exaggerates differences between layers. The slab's free faces can set its gap. The melt's height is fixed by an assumed volume for each oxide, which the added thickness mostly repeats.", "note": "This is one small glass. Its step scatters from glass to glass by 0.6 to 1.2 V, depending on the layer, so only the mean of many is a prediction. A state's shares are as the DFT code divides it among the atoms, and another division would give other shares.", "zero_of_the_shifts": "The blank only adds HfO₂ to HfO₂, which should shift nothing, yet its vacuum step lies 0.41 ± 0.05 V from that of the stack with no layer, for an unknown cause. So the zero of these shifts is unsure by about that much, and those from the blank were mostly more negative than the measured ones.", "threshold_shift_of_all_cells_V": {"mean": -0.761, "standard_error": 0.081, "cells": 127, "mean_from_the_stack_with_no_layer": -0.349}, "r2SCAN": {"vacuum_step_hafnia_less_silica_eV": -0.329, "slab_gap_eV": 3.437, "highest_filled_state_shares": {"O": 0.9, "Si": 0.0, "Hf": 0.0, "Ac": 0.1}, "lowest_empty_state_shares": {"O": 0.45, "Si": 0.0, "Hf": 0.55, "Ac": 0.0}, "threshold_shift_V": -1.388, "largest_force_left_eV_per_angstrom": 0.12, "dopants": {"Ac": {"effective_coordination_number": 5.79, "oxygen_bond_angstrom": 2.527, "share_of_its_oxygens_on_Si": 0.26, "share_of_its_oxygens_on_Hf": 0.62}}, "Si_O_Si_bridges": 44, "oxygens_on_one_Si": 8, "O_O_bonds": 0}, "structure_from_the_learned_potentials": {"cell_angstrom": [10.5, 10.5, 31.0], "elements": "O O Si O O O O O O Si Si Si Si O O Si O Si O O O Si Si O O Si O O Si O O O O Si O Si Si O O Si O O O O O O O O Si O O O Si O O O O Si Si Si Si O Si Si O O O O O Si O O Hf O O Hf O Hf Hf O O O Hf Hf O O Hf O Hf O Hf O O O Hf O Hf O O O O O Hf O O O O O O O O O O O O O O O O Hf O O Hf Hf O O O Hf O O Hf Hf O O O Hf O O Hf Hf O Hf Hf Hf Ac Ac O Ac O O O O O O O O Ac O O Ac O O Ac Ac O Ac Ac Ac O Ac Ac O O O", "tags": "110010010100100011101110111010101001111001101001011001010110000100111010212121212121211122222212111112212222111211112111111211222211222212212122111111111111111111111111111111", "positions_angstrom": [[9.548, 6.94, 10.605], [4.317, 8.419, 9.667], [0.344, 5.976, 5.986], [9.718, 9.804, 5.174], [4.768, 2.247, 10.178], [4.152, 6.838, 7.672], [7.251, 0.693, 5.058], [7.253, 6.435, 11.413], [0.529, 8.757, 7.293], [6.881, 10.103, 11.221], [0.458, 9.596, 8.665], [3.5, 6.407, 6.245], [5.886, 5.616, 11.7], [6.832, 5.11, 6.536], [0.654, 3.058, 7.717], [5.507, 4.121, 6.404], [6.884, 10.335, 9.609], [9.476, 8.51, 10.934], [7.994, 5.556, 8.966], [6.113, 8.684, 7.678], [2.161, 1.868, 9.755], [4.911, 3.746, 9.47], [8.433, 5.784, 10.495], [4.323, 5.068, 5.788], [0.254, 8.713, 11.948], [1.639, 9.465, 11.418], [1.589, 2.442, 14.314], [5.189, 3.599, 7.912], [0.763, 2.075, 8.982], [5.562, 2.706, 5.532], [5.983, 4.848, 13.089], [8.28, 10.356, 7.262], [6.884, 0.876, 12.242], [6.818, 10.139, 7.945], [4.544, 0.043, 5.142], [3.237, 2.676, 10.59], [2.033, 3.5, 13.178], [5.576, 9.241, 11.718], [9.62, 9.287, 9.529], [5.759, 1.071, 5.695], [3.595, 9.379, 7.292], [4.681, 6.727, 11.762], [5.853, 4.677, 10.378], [9.48, 6.137, 6.915], [3.076, 2.662, 12.195], [8.721, 3.647, 7.266], [3.735, 7.748, 5.283], [1.631, 9.322, 9.8], [0.486, 8.895, 5.658], [10.229, 2.514, 10.15], [8.948, 4.469, 11.287], [1.92, 6.02, 6.463], [4.563, 8.34, 8.097], [9.495, 2.36, 12.769], [1.916, 9.595, 5.214], [3.37, 4.173, 9.911], [0.292, 7.362, 5.089], [4.424, 8.232, 11.23], [6.527, 1.086, 13.86], [8.717, 0.44, 5.79], [3.476, 9.358, 5.664], [0.119, 4.393, 5.507], [10.071, 3.192, 6.501], [10.024, 3.258, 11.575], [9.642, 1.796, 5.788], [0.574, 0.648, 8.289], [2.987, 8.616, 11.943], [1.631, 0.31, 12.24], [7.822, 1.411, 14.783], [8.234, 5.179, 7.403], [8.188, 9.182, 11.665], [5.866, 0.78, 7.292], [6.718, 5.933, 24.415], [8.442, 0.189, 20.271], [4.97, 7.046, 24.124], [4.886, 4.544, 14.841], [6.717, 4.56, 25.887], [4.69, 3.904, 21.724], [1.471, 3.269, 25.515], [6.286, 8.637, 22.061], [3.22, 4.56, 25.886], [6.877, 0.552, 22.326], [8.47, 8.519, 25.511], [5.841, 8.76, 18.584], [1.472, 9.774, 23.928], [9.048, 9.214, 15.684], [9.499, 3.382, 22.258], [2.039, 5.037, 19.245], [3.218, 5.933, 24.412], [3.219, 9.81, 25.887], [10.22, 0.686, 24.411], [10.219, 4.562, 25.888], [3.22, 2.119, 25.942], [6.72, 7.369, 25.94], [1.684, 9.039, 21.943], [1.471, 4.524, 23.931], [10.157, 7.724, 20.03], [10.229, 5.357, 22.23], [9.686, 6.047, 19.119], [5.185, 2.013, 21.265], [5.323, 7.133, 19.833], [8.468, 4.524, 23.932], [8.47, 3.269, 25.515], [8.162, 7.915, 20.371], [10.22, 2.121, 25.939], [3.219, 7.369, 25.938], [4.97, 1.798, 24.124], [10.22, 7.372, 25.939], [2.782, 3.338, 21.516], [10.429, 8.731, 18.351], [1.943, 9.394, 14.97], [8.468, 9.774, 23.927], [10.104, 8.752, 21.933], [10.329, 1.463, 22.293], [6.598, 10.051, 17.222], [3.01, 0.589, 22.258], [8.469, 7.048, 24.123], [3.432, 5.765, 22.18], [6.372, 5.69, 22.178], [7.03, 1.635, 20.406], [3.673, 8.682, 21.691], [7.894, 3.303, 21.158], [1.562, 1.712, 20.956], [6.719, 0.683, 24.414], [1.383, 10.15, 20.401], [6.984, 7.322, 17.66], [10.219, 9.812, 25.881], [1.471, 8.519, 25.511], [4.969, 9.771, 23.93], [1.471, 1.801, 24.124], [8.172, 9.394, 21.811], [1.582, 5.084, 21.155], [4.97, 4.522, 23.929], [6.72, 2.119, 25.94], [6.72, 9.81, 25.886], [4.97, 8.517, 25.513], [5.159, 4.454, 19.917], [8.469, 1.8, 24.123], [3.219, 0.683, 24.415], [5.002, 7.142, 21.776], [1.469, 7.049, 24.122], [4.918, 10.379, 21.811], [10.219, 5.934, 24.415], [4.97, 3.268, 25.513], [10.199, 0.338, 14.245], [6.914, 8.148, 15.305], [10.086, 4.329, 16.133], [3.752, 5.973, 18.038], [0.866, 4.038, 12.166], [1.445, 7.23, 20.9], [6.508, 4.105, 15.888], [5.619, 10.351, 19.9], [5.766, 10.227, 14.348], [3.408, 1.06, 16.423], [1.845, 6.635, 16.502], [1.846, 1.737, 18.982], [8.904, 0.118, 17.752], [5.392, 2.251, 14.191], [4.077, 8.529, 17.804], [1.489, 3.101, 16.961], [8.473, 6.426, 14.872], [4.642, 6.48, 15.226], [7.384, 5.589, 19.787], [9.946, 6.676, 16.756], [3.86, 3.944, 16.516], [3.389, 0.59, 14.054], [2.121, 10.018, 17.724], [5.59, 1.959, 16.907], [0.259, 0.999, 16.508], [2.491, 7.143, 14.396], [8.44, 4.112, 14.459], [7.32, 2.103, 18.528], [0.34, 3.405, 20.756], [2.896, 4.701, 13.826]]}, "structure_after_r2SCAN": {"cell_angstrom": [10.5, 10.5, 31.0], "elements": "O O Si O O O O O O Si Si Si Si O O Si O Si O O O Si Si O O Si O O Si O O O O Si O Si Si O O Si O O O O O O O O Si O O O Si O O O O Si Si Si Si O Si Si O O O O O Si O O Hf O O Hf O Hf Hf O O O Hf Hf O O Hf O Hf O Hf O O O Hf O Hf O O O O O Hf O O O O O O O O O O O O O O O O Hf O O Hf Hf O O O Hf O O Hf Hf O O O Hf O O Hf Hf O Hf Hf Hf Ac Ac O Ac O O O O O O O O Ac O O Ac O O Ac Ac O Ac Ac Ac O Ac Ac O O O", "tags": "110010010100100011101110111010101001111001101001011001010110000100111010212121212121211122222212111112212222111211112111111211222211222212212122111111111111111111111111111111", "positions_angstrom": [[9.482, 6.907, 10.612], [4.292, 8.469, 9.643], [0.344, 5.976, 5.986], [9.718, 9.804, 5.174], [4.705, 2.272, 10.164], [4.152, 6.838, 7.672], [7.251, 0.693, 5.058], [7.132, 6.488, 11.335], [0.529, 8.757, 7.293], [6.91, 10.091, 11.206], [0.458, 9.596, 8.665], [3.5, 6.407, 6.245], [5.785, 5.631, 11.634], [6.832, 5.11, 6.536], [0.654, 3.058, 7.717], [5.507, 4.121, 6.404], [6.906, 10.334, 9.586], [9.502, 8.477, 10.928], [7.953, 5.603, 8.922], [6.113, 8.684, 7.678], [2.109, 1.912, 9.722], [4.86, 3.758, 9.456], [8.329, 5.796, 10.482], [4.323, 5.068, 5.788], [0.329, 8.606, 11.884], [1.63, 9.492, 11.347], [1.381, 2.465, 14.2], [5.189, 3.599, 7.912], [0.705, 2.073, 8.987], [5.562, 2.706, 5.532], [5.839, 4.807, 12.975], [8.28, 10.356, 7.262], [6.79, 0.879, 12.173], [6.818, 10.139, 7.945], [4.544, 0.043, 5.142], [3.172, 2.714, 10.57], [1.85, 3.498, 13.076], [5.694, 9.099, 11.651], [9.629, 9.241, 9.506], [5.759, 1.071, 5.695], [3.595, 9.379, 7.292], [4.549, 6.713, 11.676], [5.811, 4.725, 10.284], [9.48, 6.137, 6.915], [2.968, 2.679, 12.149], [8.721, 3.647, 7.266], [3.735, 7.748, 5.283], [1.659, 9.282, 9.732], [0.486, 8.895, 5.658], [10.079, 2.477, 10.056], [8.773, 4.428, 11.199], [1.92, 6.02, 6.463], [4.563, 8.34, 8.097], [9.306, 2.296, 12.646], [1.916, 9.595, 5.214], [3.32, 4.201, 9.859], [0.292, 7.362, 5.089], [4.421, 8.25, 11.203], [6.332, 1.058, 13.791], [8.717, 0.44, 5.79], [3.476, 9.358, 5.664], [0.119, 4.393, 5.507], [10.071, 3.192, 6.501], [9.846, 3.213, 11.49], [9.642, 1.796, 5.788], [0.574, 0.648, 8.289], [3.035, 8.777, 11.913], [1.467, 0.386, 12.037], [7.6, 1.354, 14.75], [8.234, 5.179, 7.403], [8.271, 9.252, 11.656], [5.866, 0.78, 7.292], [6.508, 5.812, 24.187], [8.227, 0.067, 20.071], [4.759, 6.925, 23.896], [4.664, 4.517, 14.71], [6.506, 4.439, 25.659], [4.507, 3.826, 21.454], [1.26, 3.148, 25.287], [6.072, 8.52, 21.874], [3.01, 4.439, 25.658], [6.665, 0.429, 22.124], [8.259, 8.398, 25.283], [5.614, 8.684, 18.349], [1.262, 9.654, 23.7], [8.818, 9.11, 15.472], [9.296, 3.288, 22.022], [1.827, 4.893, 19.022], [3.008, 5.812, 24.184], [3.008, 9.689, 25.659], [10.009, 0.565, 24.183], [10.009, 4.442, 25.66], [3.009, 1.998, 25.713], [6.509, 7.248, 25.712], [1.461, 8.904, 21.703], [1.26, 4.403, 23.703], [9.912, 7.594, 19.805], [10.029, 5.259, 22.032], [9.491, 5.928, 18.906], [5.004, 1.924, 21.08], [5.104, 7.039, 19.602], [8.257, 4.403, 23.704], [8.259, 3.148, 25.286], [7.923, 7.78, 20.164], [10.009, 2.0, 25.711], [3.008, 7.248, 25.709], [4.759, 1.677, 23.896], [10.009, 7.251, 25.711], [2.59, 3.255, 21.312], [10.158, 8.642, 18.175], [1.659, 9.396, 14.774], [8.257, 9.653, 23.699], [9.886, 8.624, 21.728], [10.1, 1.36, 22.101], [6.299, 9.984, 16.998], [2.819, 0.501, 22.054], [8.258, 6.928, 23.895], [3.218, 5.674, 21.96], [6.116, 5.534, 21.928], [6.846, 1.531, 20.227], [3.463, 8.576, 21.486], [7.698, 3.209, 20.942], [1.387, 1.62, 20.763], [6.508, 0.562, 24.186], [1.172, 10.052, 20.213], [6.758, 7.242, 17.442], [10.008, 9.691, 25.652], [1.26, 8.398, 25.283], [4.758, 9.65, 23.702], [1.26, 1.68, 23.896], [7.96, 9.255, 21.573], [1.379, 4.98, 20.904], [4.76, 4.401, 23.701], [6.51, 1.998, 25.712], [6.509, 9.689, 25.658], [4.759, 8.396, 25.285], [4.92, 4.31, 19.629], [8.258, 1.679, 23.895], [3.008, 0.562, 24.187], [4.803, 7.038, 21.523], [1.258, 6.928, 23.894], [4.708, 10.273, 21.586], [10.008, 5.814, 24.187], [4.76, 3.147, 25.285], [10.017, 0.253, 14.105], [6.628, 8.064, 15.072], [9.813, 4.304, 16.006], [3.518, 5.951, 17.796], [0.71, 3.986, 12.004], [1.24, 7.124, 20.653], [6.231, 4.126, 15.84], [5.411, 10.254, 19.702], [5.524, 10.2, 14.156], [3.148, 1.043, 16.308], [1.615, 6.611, 16.301], [1.73, 1.659, 18.85], [8.615, 0.063, 17.495], [5.219, 2.253, 14.064], [3.852, 8.466, 17.6], [1.228, 3.096, 16.866], [8.209, 6.354, 14.576], [4.445, 6.467, 15.042], [7.154, 5.445, 19.406], [9.677, 6.7, 16.484], [3.587, 3.908, 16.303], [3.178, 0.6, 13.982], [1.843, 9.943, 17.546], [5.29, 1.974, 16.841], [0.029, 0.952, 16.374], [2.276, 7.156, 14.204], [8.18, 3.998, 14.366], [7.128, 2.059, 18.379], [0.145, 3.291, 20.548], [2.699, 4.728, 13.66]]}, "run_times": ["melt and quench of 2 cells with the learned potential PET-MAD, 64 runs (174 atoms): 2,699 to 5,147 s each on 4 vCPUs (AMD EPYC, Intel Xeon).", "r²SCAN relaxation, 128 runs (174 atoms): 419 to 4,135 s each on 16 vCPUs (AMD EPYC, Intel Xeon).", "a step, with no result as it stopped with an error, 8 runs: 7 to 9 s each on 16 vCPUs (AMD EPYC, Intel Xeon)."]}